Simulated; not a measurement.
{"formula": "Ga6Cr4Se15", "space_group": "Cm", "property": "orbital make-up of the electronic states", "method": {"name": "r²SCAN, with Löwdin's projections of the states", "program": "our DFT code", "known_error": "In our tests on 61 crystals, our DFT code and VASP agreed within 0.05 eV on a centre and 1 point on a share nine times in ten, but another choice of orbitals often changes a share by 10 to 60% of itself, and typically moves a centre by 0.1 eV, or by 0.3 for an early metal's d and 0.7 for a metal's p."}, "notes": ["Our DFT code projects the states on free atoms' orbitals, made orthogonal by Löwdin's method, and our own script averages over energy, so counts and shares are approximate.", "A shell's centre is the mean energy of the middle 80% of its filled states, over all its element's atoms, and its marks are the means around their 10% and 90% points. Its count includes its share of the bonds, so a formally empty shell has one too.", "Energies are from the valence-band top, and states are counted down to −17 eV. A shell may have gaps between its marks, so its centre is a mean and needn't be a level. Weight in a distant band can pull a mark far out, and the centre too.", "The shares of the highest filled and the lowest empty state are means over any states that are degenerate with them. Those within 0.3 eV can differ, since a flatter band nearby can outweigh that state.", "The rest of the states lies in shells that aren't named, such as most elements' outer s, or in no orbital, as between the atoms. Most metals' empty p shells aren't projected on, so their neighbours' counts and shares take in part of that weight.", "These states are calculated without spin–orbit coupling, which would split Se 4p.", "The remaining notes are on the crystal's structure and ground state.", "r²SCAN can choose the wrong magnetic order, or give one to a crystal that really has none."], "caution": "The crystal's structure or ground state is in some doubt; see the notes after the results.", "values": {"filled_shells": {"Ga 4s": {"electrons_per_atom": 1.0, "centre_eV": -7.7, "lower_mark_eV": -13.9, "upper_mark_eV": -4.3}, "Ga 4p": {"electrons_per_atom": 1.7, "centre_eV": null, "lower_mark_eV": null, "upper_mark_eV": -2.0}, "Cr 3d": {"electrons_per_atom": 4.7, "centre_eV": -2.28, "lower_mark_eV": -4.5, "upper_mark_eV": -1.0}, "Se 4p": {"electrons_per_atom": 4.5, "centre_eV": -2.88, "lower_mark_eV": -5.6, "upper_mark_eV": -1.0}}, "shares_within_0.3_eV_of_the_valence_band_top_percent": {"Se 4p": 76, "Cr 3d": 18, "Ga 4p": 1, "the rest": 4}, "shares_within_0.3_eV_of_the_conduction_band_bottom_percent": {"Cr 3d": 47, "Se 4p": 39, "Ga 4p": 4, "Ga 4s": 3, "the rest": 7}, "shares_of_the_highest_filled_state_percent": {"Se 4p": 78, "Cr 3d": 17, "Ga 4p": 1, "the rest": 3}, "shares_of_the_lowest_empty_state_percent": {"Cr 3d": 47, "Se 4p": 39, "Ga 4s": 4, "Ga 4p": 3, "the rest": 7}, "other_spins_edge_below_the_valence_band_top_eV": 0.27, "other_spins_edge_above_the_conduction_band_bottom_eV": 0.9, "top_and_bottom_have_opposite_spins": false}, "structure": {"cell": {"a": 6.657, "b": 11.403, "c": 15.801, "beta": 100.17}, "sites": [["Ga", "4b", 0, 0.1583, 0], ["Ga", "4b", 0.0209, 0.3326, 0.4785], ["Ga", "4b", 0.2587, 0.169, 0.7964], ["Cr", "2a", 0.2769, 0, 0.2399], ["Cr", "2a", 0.3853, 0, 0.6363], ["Cr", "4b", 0.2784, 0.3428, 0.2388], ["Se", "2a", 0.0916, 0, 0.7243], ["Se", "2a", 0.5706, 0, 0.1545], ["Se", "2a", 0.6869, 0, 0.5528], ["Se", "2a", 0.8092, 0, 0.9378], ["Se", "2a", 0.98, 0, 0.3233], ["Se", "4b", 0.0764, 0.1679, 0.1558], ["Se", "4b", 0.0752, 0.3472, 0.7488], ["Se", "4b", 0.1977, 0.1496, 0.5211], ["Se", "4b", 0.3306, 0.1572, 0.9533], ["Se", "4b", 0.4815, 0.1679, 0.323]], "relaxed_in": "r²SCAN", "starting_structure": "a calculated one from the Alexandria database"}, "ground_state": {"method": "r²SCAN", "program": "our DFT code", "energy_above_hull_meV_per_atom": 66, "magnetic_order": "ferromagnetic", "kind_of_order_is_decided_in_this_method": false}, "notes_on_the_results": {"notes": ["Part of Ga 4p lies far down, among the s bands, which pull its lower mark down to −13.5 eV, and can pull its centre too, which comes out at −6.15 eV, so neither is given as a value.", "The remaining notes are on the crystal's structure and ground state.", "The magnetic order is undecided, since the lowest states are too close to rank with confidence.", "Calculated moments can open a gap as narrow as this crystal's in one that is really a metal, as r²SCAN's do in TaSe₂, though a real gap may also be wider."]}, "run_times": {"this_property": ["Our DFT code, r²SCAN single point with density of states (25 atoms, 75 k-points, 400-point k-mesh for the density of states, spin-polarised): 10 min on 16 vCPUs (AMD EPYC)."]}}